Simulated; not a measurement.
{"material": "amorphous Si₈₂Mg₁₈ oxide", "nominal_atomic_percent": {"Mg": 6.38, "O": 64.54, "Si": 29.08}, "how_its_cells_were_made": "The learned potential PET-MAD-S 1.6 cooled 6 melts of about 100 atoms (starting temperature 4000 to 4400 K) at 88 to 96 K/ps, with its pressure corrected to DFT's, to 45% of their starting temperature, and then to 300 K in a few ps. VASP, in r²SCAN+rVV10 without spin, then relaxed each glass's atoms and volume at 0 K. Springs kept the hot anions from pairing. So fast a quench leaves more disorder than a real glass has, and the composition may really crystallise or unmix.", "cell": "Number 4 of 6. One cell's values scatter about the glass's.", "atoms_in_the_cell": {"Mg": 6, "O": 64, "Si": 29}, "structure": {"method": "A learned potential's quench, last relaxed in r²SCAN+rVV10 by our DFT code.", "cubic_cell_side_angstrom": 10.867, "positions_angstrom": {"Mg": [[8.76, 1.66, 9.33], [0.36, 8.16, 0.58], [10.02, 10.02, 10.11], [6.91, 7.92, 6.83], [5.61, 10.78, 0.85], [4.12, 8.61, 10.5]], "O": [[4.87, 1.95, 4.74], [6.9, 0.37, 5.0], [9.12, 10.27, 5.99], [1.84, 4.99, 2.5], [0.61, 8.83, 9.6], [4.54, 10.25, 4.63], [2.44, 8.34, 0.64], [2.59, 8.79, 5.47], [10.6, 10.04, 1.14], [0.69, 3.26, 1.28], [3.71, 7.25, 2.79], [10.44, 5.41, 3.73], [5.73, 6.34, 1.32], [10.8, 0.8, 3.42], [8.23, 8.09, 5.08], [9.8, 5.24, 1.16], [5.14, 7.53, 7.2], [9.24, 2.86, 0.21], [9.18, 9.68, 3.32], [2.11, 0.46, 4.84], [5.57, 4.52, 7.26], [8.21, 10.58, 9.65], [3.1, 8.23, 8.76], [7.66, 3.74, 5.87], [1.04, 7.41, 2.53], [8.76, 3.48, 2.77], [6.86, 9.97, 7.36], [0.08, 4.41, 9.76], [3.67, 3.25, 8.67], [1.27, 2.06, 7.36], [7.99, 1.43, 7.21], [6.99, 2.33, 9.43], [9.39, 7.85, 10.69], [3.66, 3.64, 3.06], [8.08, 6.03, 3.14], [1.07, 7.78, 7.25], [0.32, 4.48, 7.05], [5.78, 0.57, 2.59], [1.58, 6.44, 4.9], [6.99, 6.21, 5.65], [1.18, 2.87, 4.79], [9.44, 6.16, 8.49], [4.86, 6.79, 9.77], [10.59, 0.83, 9.14], [7.43, 6.03, 10.18], [4.75, 1.78, 10.65], [5.12, 8.9, 1.34], [6.82, 2.65, 1.18], [3.46, 3.76, 5.95], [7.67, 8.13, 8.71], [6.16, 7.7, 3.55], [2.99, 3.49, 0.46], [5.69, 9.79, 9.85], [9.92, 2.49, 5.93], [1.75, 10.39, 7.91], [5.51, 4.49, 4.56], [2.51, 9.6, 2.99], [10.85, 8.53, 5.0], [3.3, 5.69, 7.86], [9.08, 3.54, 8.16], [2.14, 1.88, 2.56], [5.51, 4.32, 10.49], [2.26, 1.38, 9.73], [8.71, 0.92, 1.86]], "Si": [[1.31, 7.85, 5.66], [2.97, 10.01, 4.5], [3.35, 2.51, 10.1], [8.61, 2.84, 6.75], [7.39, 6.95, 4.23], [4.13, 7.02, 8.26], [6.08, 2.8, 10.59], [8.57, 7.04, 9.62], [4.26, 3.42, 4.5], [1.06, 5.99, 3.42], [5.21, 7.58, 2.24], [1.32, 1.5, 3.87], [10.21, 4.73, 8.34], [9.27, 5.02, 2.69], [1.21, 0.94, 8.54], [1.6, 8.84, 8.38], [9.92, 10.8, 2.37], [0.55, 3.01, 6.28], [7.05, 9.7, 9.02], [5.9, 5.86, 10.66], [3.95, 4.24, 7.43], [8.36, 2.45, 1.57], [6.37, 4.71, 5.88], [9.42, 9.2, 4.82], [7.69, 0.1, 6.35], [2.31, 3.45, 1.98], [5.52, 0.59, 4.13], [10.49, 3.95, 0.38], [2.5, 8.18, 2.22]]}}, "density": {"method": "The volume that VASP's r²SCAN+rVV10 gave after the learned potential's quench.", "known_error": "It was 4% from the measured density (root mean square) in 45 oxide glasses and dense films.", "g_per_cm3": 2.57}, "thermal_conductivity": {"method": "Calculated by the harmonic theory of Allen and Feldman, in r²SCAN+rVV10 without spin, by our plane-wave PAW DFT code. That relaxed the cell's atoms again at its volume, to 0.003 eV/Å, and found its force constants by perturbation theory, at 500 eV and Γ. They were interpolated to 4×4×4 wavevectors, with the long-ranged forces of the Born charges. A mode's diffusivity sums its couplings to the others by the heat flux, and we gave that sum's delta function a Gaussian's standard deviation of 1.5 meV, which is four spacings of the lower half of the modes. The modes have Bose–Einstein statistics, and the structure is frozen at every temperature. Anharmonicity, the long free paths of sound waves, any electrons' heat and a film's interfaces are left out.", "known_error": "It usually reads low, and it failed its check on films. For about 55 bulk oxide glasses at room temperature, it gave a median 0.8 of the measured value, and 0.65 to 1.1 for eight in ten. About a quarter of those were measured as diffusivities, which we multiplied by our own heat capacities. For 19 oxide and nitride films the median was 0.8 too, but that range was 0.5 to 1.6, and it predicted the changes between one laboratory's films no better than assuming none. In–Zn and In–Ga–Zn oxides read 0.45 to 0.75, and no oxide of Hf or Zr could be checked. Other temperatures are nearly unchecked, and the cold values can be much lower still, as Si₃N₄'s was at 100 K.", "at_300_k_w_per_m_k": 1.05, "along_x_y_and_z_at_300_k_w_per_m_k": [1.12, 1.05, 0.983], "by_temperature_w_per_m_k": {"100 K": 0.492, "150 K": 0.709, "200 K": 0.862, "250 K": 0.972, "300 K": 1.05, "400 K": 1.16, "500 K": 1.23, "600 K": 1.27}}, "dielectric_response": {"method": "Perturbation theory in r²SCAN+rVV10 by our DFT code, on a shifted 2×2×2 mesh, with the ions' part from the harmonic modes at Γ. One soft mode can dominate that part in a cell.", "known_error": "These weren't themselves checked against measurements. In 356 oxide cells both constants were a median 2% above those of a method in VASP, whose static constant erred by about 25% against measured oxides. That one was 1.6 to 1.8 times too high for five of nine films with much La or Zr, and only 0.4 to 0.6 of the four highest measured constants, those of Nb₂O₅, SrTa₂O₆, LaLuO₃ and a bismuth borate.", "electronic_dielectric_constant": 2.38, "static_dielectric_constant": 4.95, "mean_born_charges_e": {"Mg": 2.05, "O": -1.65, "Si": 3.23}}, "run_times": ["r²SCAN+rVV10 relaxation, perturbation theory with a field and Allen–Feldman sums in our DFT code (99 atoms): 317 s on 16 vCPUs (AMD EPYC)."]}